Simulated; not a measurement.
{"series": "Knocking Zr, kicked with one shared ligand, off bare monoclinic ZrO₂(-111), along the normal, after a modification (O replaced by 2 Cl)", "what_changes": "the coverage, and with it the site", "about": "These values are gathered from the members' own records, and the series may have further members that aren't given here. A pair of members is compared in the methods that have both. The methods disagree on it if two put it in opposite orders, each by more than any stated margin, and it's otherwise too close to tell if one is within that margin. Signs are counted likewise. A percentage is null where the mean size is within the margin. Agreement between methods doesn't show that they're right.", "quantities": [{"quantity": "the least kick that takes it off, in eV", "methods_and_checks": ["Molecular dynamics in r²SCAN in VASP, on few k-points, with each threshold found to within 3%. Where surfaces are compared, each has one site, chosen for its few bonds to the host, and beside a foreign atom if any is. It needn't be the easiest site. A group's atoms all get the same velocity, and the threshold for a recoil of just one of them could be quite different. A sample was searched again in other functionals. Three thresholds in r²SCAN were checked against electron-beam damage. A threshold's largest part is the energy to free an atom, which was checked by 24 elements' cohesive energies, without zero-point or spin–orbit terms. In r²SCAN those are a mean of 0.36 eV (6%) off, and the differences between elements 0.51 eV (25%), of which 94% have the right sign. The three thresholds meet the marks that were set beforehand, and those differences miss theirs, of 20%. Neither check has a surface of this sort, so it's unchecked."], "members": [{"member": "1 in the cell, or 0.8 per nm²: ZrCl from atom 97, with 7 bonds to Cl, O and Zr", "note": "ZrCl₂O leaves. Its own record lists doubts.", "r²SCAN": 22.9}, {"member": "4 in the cell, or 3.0 per nm²: ZrCl from atom 98, with 6 bonds to Cl, O and Zr", "note": "ZrClO₂ leaves. It probably has to squeeze past another atom.", "r²SCAN": 21.3}]}, {"quantity": "the frozen removal energy, in eV", "methods_and_checks": ["In VASP, on few k-points. The energy to take the kicked atoms far away with every atom frozen, theirs and the slab's, as single points on the r²SCAN structure. The slab and the free atoms are each neutral, and each the lowest that a few starting spins led to. The other methods start from r²SCAN's electronic states, and only rVV10 has long-range dispersion. Nothing relaxes, so it's more than a desorption energy. It can't be measured."], "members": [{"member": "1 in the cell, or 0.8 per nm²: ZrCl from atom 97, with 7 bonds to Cl, O and Zr", "note": "Its own record lists doubts.", "r²SCAN": 20.29, "r²SCAN+rVV10": 20.75, "PBEsol": 20.4, "RPBE": 18.03, "HSE06": 20.59}, {"member": "4 in the cell, or 3.0 per nm²: ZrCl from atom 98, with 6 bonds to Cl, O and Zr", "r²SCAN": 18.77, "r²SCAN+rVV10": 19.27, "PBEsol": 19.08, "RPBE": 16.66, "HSE06": 18.86}], "agreement": {"margin": 0.1, "all methods": {"on_each_member's_sign": {"agree": 2, "disagree": 0}, "on_each_pair's_order": {"agree": 1, "disagree": 0}}, "r²SCAN+rVV10 against r²SCAN": {"on_each_member's_sign": {"agree": 2, "disagree": 0}, "on_each_pair's_order": {"agree": 1, "disagree": 0}, "mean_difference": 0.48, "mean_absolute_difference_as_percent_of_the_mean_size": 2.5, "mean_absolute_difference_in_changes_between_members_as_percent_of_their_mean_size": 2.6}, "PBEsol against r²SCAN": {"on_each_member's_sign": {"agree": 2, "disagree": 0}, "on_each_pair's_order": {"agree": 1, "disagree": 0}, "mean_difference": 0.21, "mean_absolute_difference_as_percent_of_the_mean_size": 1.1, "mean_absolute_difference_in_changes_between_members_as_percent_of_their_mean_size": 13.2}, "RPBE against r²SCAN": {"on_each_member's_sign": {"agree": 2, "disagree": 0}, "on_each_pair's_order": {"agree": 1, "disagree": 0}, "mean_difference": -2.18, "mean_absolute_difference_as_percent_of_the_mean_size": 11.2, "mean_absolute_difference_in_changes_between_members_as_percent_of_their_mean_size": 9.9}, "HSE06 against r²SCAN": {"on_each_member's_sign": {"agree": 2, "disagree": 0}, "on_each_pair's_order": {"agree": 1, "disagree": 0}, "mean_difference": 0.195, "mean_absolute_difference_as_percent_of_the_mean_size": 1.0, "mean_absolute_difference_in_changes_between_members_as_percent_of_their_mean_size": 13.8}}}]}